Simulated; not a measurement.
{"formula": "Rh5CuIn4", "space_group": "P4/mmm", "property": "electric field gradients and quadrupole couplings", "method": {"name": "r²SCAN", "program": "dft", "known_error": "In our tests on 74 crystals, 83 quadrupole couplings of various elements lay typically 10% from the measured ones, and within 25% four times in five, though small ones can be far off."}, "notes": ["The gradients are for atoms at rest. Vzz is the tensor's principal value of largest size. A coupling is the size of eQVzz/h, for the isotope's tabulated quadrupole moment Q (Stone, IAEA, INDC(NDS)-0833, 2021). A site's number counts its element's sites in the structure's order.", "Spin–orbit coupling is left out, which can move the gradients at and beside In. In our tests it moved some heavy elements' by next to nothing, and Bi's in Bi₂Se₃ by over half."], "values": {"sites": {"Rh1": {"Vzz_1e21_V_per_m2": null}, "Rh2": {"Vzz_1e21_V_per_m2": -0.52, "asymmetry": 0.0}, "Rh3": {"Vzz_1e21_V_per_m2": 1.38, "asymmetry": 0.0}, "Cu": {"Vzz_1e21_V_per_m2": 2.24, "asymmetry": 0.0, "Vzz_axis": "along c (towards a neighbouring In)", "isotope": "63Cu", "quadrupole_coupling_size_MHz": 11.9, "highest_NQR_line_MHz": 5.95}, "In1": {"Vzz_1e21_V_per_m2": 0.13, "asymmetry": 0.0, "isotope": "115In", "quadrupole_coupling_size_MHz": 2.36, "highest_NQR_line_MHz": 0.393}, "In2": {"Vzz_1e21_V_per_m2": -1.04, "asymmetry": 0.0, "isotope": "115In", "quadrupole_coupling_size_MHz": 19.4, "highest_NQR_line_MHz": 3.24}}}, "structure": {"cell": {"a": 3.178, "c": 15.546}, "sites": [["Rh", "1a", 0, 0, 0], ["Rh", "2g", 0, 0, 0.2062], ["Rh", "2g", 0, 0, 0.4117], ["Cu", "1d", 0.5, 0.5, 0.5], ["In", "2h", 0.5, 0.5, 0.1045], ["In", "2h", 0.5, 0.5, 0.3145]], "relaxed_in": "r²SCAN", "starting_structure": "a calculated one from the Alexandria database"}, "ground_state": {"method": "r²SCAN", "program": "dft", "energy_above_hull_meV_per_atom": 24, "magnetic_order": "none"}, "notes_on_the_results": {"notes": ["In 10²¹ V/m², Vzz comes out as −0.24 (asymmetry 0.00) at Rh1. That isn't given as a value, since it changes much with the k-points.", "By Löwdin's projections, Cu's d orbitals hold 9.71 electrons, and dxy + dx²−y² − (dxz + dyz)/2 − dz² is +0.04, with z along the axis of Vzz. These counts move charge from anions to cations, so they compare only between sites with like neighbours, and to about 0.03 electron. A positive imbalance makes Vzz more positive, but uneven p orbitals, which aren't counted, often outweigh it.", "At Rh2, Rh3, In1 and In2, a coarser mesh of k-points may change the gradient by up to a quarter, or by 0.04 × 10²¹ V/m² where it is small."]}, "run_times": {"this_property": ["r²SCAN single point with electric field gradients (10 atoms, 2,592 k-points): 16 s on 16 vCPUs (AMD EPYC).", "r²SCAN single point with electric field gradients (10 atoms, 1,176 k-points): 37 s on 4 vCPUs (AMD EPYC).", "r²SCAN single point (10 atoms, 576 k-points): 34 s on 4 vCPUs (AMD EPYC).", "Together these used 9.0 vCPU-minutes."]}}